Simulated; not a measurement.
{"formula": "Dy4B4O11F2", "space_group": "C2/c", "property": "band gap", "method": {"name": "HSE06, without phonons or spin–orbit coupling", "program": "our DFT code"}, "notes": ["HSE06's band edges were sought on its k-mesh, at points where the ground state's bands lie at or near their edges, and where its own levels pointed to a narrower gap. So a place that symmetry doesn't fix is usually taken from those bands, and is only rough.", "Real 4f levels can lie within the gap, and absorb light below it.", "Coordinates of k are in the reciprocal axes of the conventional cell.", "The remaining notes are on the crystal's structure and ground state.", "Dy is calculated as trivalent, with its 4f electrons held in the core, so their moment and levels are left out. Its PAW file is pslibrary's, regenerated with an added f projector that was set by agreement with VASP."], "structure": {"cell": {"a": 13.363, "b": 4.577, "c": 13.592, "beta": 91.44}, "sites": [["Dy", "8f", 0.0589, 0.0205, 0.3702], ["Dy", "8f", 0.2194, 0.0174, 0.1304], ["B", "8f", 0.0936, 0.4761, 0.2135], ["B", "8f", 0.0962, 0.4562, 0.5229], ["O", "4e", 0, 0.3412, 0.25], ["O", "8f", 0.0797, 0.164, 0.5336], ["O", "8f", 0.0873, 0.3633, 0.1044], ["O", "8f", 0.0978, 0.217, 0.7233], ["O", "8f", 0.1157, 0.4377, 0.9316], ["O", "8f", 0.1766, 0.3154, 0.2565], ["F", "8f", 0.2306, 0.0275, 0.4218]], "relaxed_in": "r²SCAN", "starting_structure": "a calculated one from the Materials Project"}, "values": {"band_gap_eV": 7.29, "gap_type": "indirect", "valence_top_at": "near k = (1, 0.11, 0)", "conduction_bottom_at": "near k = (0.31, 0.31, −0.22)", "least_direct_gap_eV": 7.43, "least_direct_gap_at": "near k = (0.36, 0.3, −0.22)"}, "ground_state": {"method": "r²SCAN", "program": "our DFT code", "energy_above_hull_meV_per_atom": 34, "band_gap_eV": 6.16, "magnetic_order_without_4f_moments": "none"}, "notes_on_the_results": {"on_the_method": {"known_error": "In our tests on 19 crystals other than halides to which it gave over 6 eV, HSE06 missed the measured gap, mostly an edge of absorption, by 0.65 eV on average, and was usually too narrow."}}, "run_times": {"this_property": ["Our DFT code, HSE06 single point with band energies (42 atoms, 15 k-points, bands at 8 k-points): 6.0 min on 16 vCPUs (AMD EPYC)."]}}